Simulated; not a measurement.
{"formula": "AuV3O9", "space_group": "C2/c", "property": "effective masses", "method": {"name": "r²SCAN without spin–orbit coupling or phonons, as the bare bands' conductivity masses, averaged over each edge's carriers at 300 K", "program": "The DFT code and BoltzTraP2 26.3.1", "known_error": "We have no test on the edges of a gap that may lie between d levels, whose masses depend strongly on the functional."}, "notes": ["A carrier's mass is the harmonic mean over directions.", "The distance to the next band is the least at one k-point, among the states within 0.1 eV of the edge.", "Spin–orbit coupling on its heavy atoms can change the masses markedly.", "Values are capped at 50 mₑ. A heavier mass is only rough, and the interpolation's noise can make it far too light.", "Coordinates of k are in the reciprocal axes of the conventional cell.", "The remaining notes are on the crystal's structure and ground state.", "In our tests on compounds of Rh, Ir, Pd, Pt or Au with oxygen or a halogen, the gap in r²SCAN was typically 30 to 50% narrower than HSE06's, which may itself be too wide.", "With spin–orbit coupling a gap in r²SCAN is usually too narrow, so it needn't be nearer the real one than the gap without."], "caution": "Some of these results are doubtful; see the notes after them.", "structure": {"cell": {"a": 13.985, "b": 7.355, "c": 9.844, "beta": 122.24}, "sites": [["Au", "4c", 0.25, 0.25, 0], ["V", "4e", 0, 0.5008, 0.25], ["V", "8f", 0.102, 0.1388, 0.1592], ["O", "4a", 0, 0, 0], ["O", "8f", 0.049, 0.3644, 0.1568], ["O", "8f", 0.1024, 0.3692, 0.8965], ["O", "8f", 0.1334, 0.05, 0.3252], ["O", "8f", 0.2284, 0.1524, 0.1687]], "relaxed_in": "r²SCAN", "starting_structure": "a calculated one from the Alexandria database"}, "values": {"electron_mass_mₑ": 1.6, "electron_masses_by_direction_mₑ": {"at 14° from [10−1]": 1.1, "along b": 1.3, "at 9° from [101]": 3.9}, "electron_density_of_states_mass_mₑ": 1.8, "effective_density_of_conduction_states_at_300_K_per_cm3": 6e+19, "conduction_bottom_at": "Γ", "distance_to_the_next_conduction_band_eV": 0.36, "hole_mass_mₑ": 2.2, "hole_masses_by_direction_mₑ": {"at 11° from the normal to the bc plane": 0.76, "along b": 16, "at 11° from c": "over 50"}, "hole_density_of_states_mass_mₑ": 8.0, "effective_density_of_valence_states_at_300_K_per_cm3": 5.7e+20, "valence_top_at": "zone-boundary point k = (0.5, 0.5, −0.5)", "distance_to_the_next_valence_band_eV": 0.05}, "ground_state": {"method": "r²SCAN", "program": "dft", "energy_above_hull_meV_per_atom": 46, "magnetic_order": "none"}, "notes_on_the_results": {"notes": ["Holes, whose edge lies at the zone-boundary point k = (0.5, 0.5, −0.5): 0.76 mₑ at 11° from the normal to the bc plane, 15.8 along b and 59 at 11° from c, with a harmonic mean of 2.15. Their density-of-states mass, with all bands and valleys, is 8.00 mₑ. At the edge's own wavevector, the next band lies 0.10 eV lower. Among the states within 0.1 eV of the edge, that vertical distance falls to about 0.05 eV.", "HSE06 puts the valence top at zone-boundary point k = (1, 0, 0), so the holes' masses may differ from these."]}, "run_times": {"this_property": ["r²SCAN single point with band energies, 5 runs (26 atoms, 3×3×3 k-mesh): from 14 s (bands at 37 k-points) to 36 s (bands at 320 k-points) on 16 vCPUs (AMD EPYC), summing to 2.5 min.", "BoltzTraP2, band interpolation and Boltzmann transport (26 atoms, 10 bands, 527 irreducible k-points): 5 s on 4 vCPUs (Intel Xeon).", "Together these used 41 vCPU-minutes."]}}